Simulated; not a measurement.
{"formula": "Sr(ClO4)2·4H2O", "space_group": "P-1", "property": "band gap under pressure", "method": {"name": "r²SCAN+rVV10, from cells of slightly less and more volume with the shape and atoms relaxed, at 0 K", "program": "dft", "known_error": "In our tests of r²SCAN on nine mostly stiff crystals without moments, the gap's dE/d ln V was on average 1.0 eV from the measured one and its dE/dP 7 meV per GPa, though a soft crystal's error per GPa can be many times that."}, "notes": ["Its molecules, chains or layers are only weakly bound to one another, so the modulus, and any slope per GPa, is rough.", "The remaining notes are on the crystal's structure and ground state.", "The gap in r²SCAN+rVV10 is typically 20 to 30% too narrow, by our tests."], "structure": {"cell": {"a": 7.034, "b": 7.36, "c": 9.736, "alpha": 87.54, "beta": 86.65, "gamma": 72.6}, "sites": [["Sr", "2i", 0.0423, 0.428, 0.226], ["H", "2i", 0.0817, 0.2169, 0.9696], ["H", "2i", 0.1503, 0.7315, 0.0271], ["H", "2i", 0.2305, 0.6694, 0.5197], ["H", "2i", 0.2468, 0.4527, 0.5117], ["H", "2i", 0.2704, 0.1425, 0.4686], ["H", "2i", 0.3463, 0.0417, 0.122], ["H", "2i", 0.4312, 0.2008, 0.3798], ["H", "2i", 0.4467, 0.1905, 0.0624], ["Cl", "2i", 0.1375, 0.0171, 0.7146], ["Cl", "2i", 0.4729, 0.6615, 0.2051], ["O", "2i", 0.0136, 0.0803, 0.2731], ["O", "2i", 0.0405, 0.6788, 0.0166], ["O", "2i", 0.0431, 0.2167, 0.682], ["O", "2i", 0.1859, 0.5685, 0.5636], ["O", "2i", 0.2386, 0.9962, 0.8416], ["O", "2i", 0.2924, 0.2466, 0.4116], ["O", "2i", 0.2797, 0.9365, 0.6021], ["O", "2i", 0.3235, 0.177, 0.1044], ["O", "2i", 0.3237, 0.42, 0.8464], ["O", "2i", 0.3822, 0.5102, 0.232], ["O", "2i", 0.3654, 0.7879, 0.0953], ["O", "2i", 0.4625, 0.7683, 0.326]], "relaxed_in": "r²SCAN+rVV10", "starting_structure": "a calculated one from the Materials Project"}, "values": {"gap_slope_with_pressure_meV_per_GPa": 78.5, "gap_slope_with_log_volume_eV": -1.96, "least_direct_gap_slope_with_log_volume_eV": -1.8, "hydrostatic_bulk_modulus_GPa": 25.0}, "ground_state": {"method": "r²SCAN+rVV10", "program": "dft", "energy_above_hull_meV_per_atom": 33, "band_gap_eV": 6.38, "magnetic_order": "none"}, "notes_on_the_results": {"notes": ["With 2% less and more volume (steps of 0.02 in ln V), and the shape and atoms relaxed, the pressure changes by +0.53 and −0.47 GPa, which is a bulk modulus of 25.0 GPa. Each 1% of volume changes a by 0.24%, b by 0.20% and c by 0.56%, and the angles too.", "The r²SCAN+rVV10 gap changes by +39 meV when squeezed and by −39 meV when stretched, so dE/d ln V is −1.96 eV and dE/dP is 78.5 meV per GPa.", "The least direct gap changes by +36 meV when squeezed and by −36 meV when stretched, so its dE/d ln V is −1.80 eV and its dE/dP is 72.0 meV per GPa."]}, "run_times": {"this_property": ["r²SCAN+rVV10 relaxation in a fixed cell, 11 runs (46 atoms, 90 k-points): from 23 s (1 step) to 98 s (8 steps) on 16 vCPUs (AMD EPYC), summing to 12 min.", "r²SCAN+rVV10 single point with band energies, 3 runs (46 atoms, 24 k-points, bands at 53 k-points): 20 to 22 s each on 16 vCPUs (AMD EPYC), summing to 63 s.", "Together these used 3.4 vCPU-hours."]}}